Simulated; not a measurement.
{"formula": "Pb5Zr2Ti3O15", "space_group": "Pmm2", "property": "electric field gradients and quadrupole couplings", "method": {"name": "r²SCAN", "program": "dft", "known_error": "In our tests on 74 crystals, 83 quadrupole couplings of various elements lay typically 10% from the measured ones, and within 25% four times in five, though small ones can be far off."}, "notes": ["The gradients are for atoms at rest. Vzz is the tensor's principal value of largest size. A coupling is the size of eQVzz/h, for the isotope's tabulated quadrupole moment Q (Stone, IAEA, INDC(NDS)-0833, 2021). A site's number counts its element's sites in the structure's order.", "Spin–orbit coupling is left out, which can move the gradients at and beside Pb. In our tests it moved some heavy elements' by next to nothing, and Bi's in Bi₂Se₃ by over half.", "We haven't compared a gradient at Pb1, Pb2 and Pb3 with measurement, so the known error doesn't cover it.", "The remaining notes are on the crystal's structure and ground state.", "The gap in r²SCAN is typically 20 to 30% too narrow, by our tests."], "caution": "Some of these results are doubtful; see the notes after them.", "structure": {"cell": {"a": 3.986, "b": 19.749, "c": 4.356}, "sites": [["Pb", "1a", 0, 0, 0], ["Pb", "2g", 0, 0.2096, -0.0001], ["Pb", "2g", 0, 0.4034, -0.0016], ["Zr", "2h", 0.5, 0.1049, 0.4406], ["Ti", "1d", 0.5, 0.5, 0.447], ["Ti", "2h", 0.5, 0.3066, 0.4475], ["O", "1b", 0, 0.5, 0.3573], ["O", "1c", 0.5, 0, 0.3588], ["O", "1d", 0.5, 0.5, 0.8467], ["O", "2g", 0, 0.1051, 0.3404], ["O", "2g", 0, 0.3064, 0.3561], ["O", "2h", 0.5, 0.1039, 0.89], ["O", "2h", 0.5, 0.2108, 0.3495], ["O", "2h", 0.5, 0.3062, 0.8479], ["O", "2h", 0.5, 0.4034, 0.3455]], "relaxed_in": "r²SCAN", "starting_structure": "a calculated one from the Materials Project"}, "values": {"sites": {"Pb1": {"Vzz_1e21_V_per_m2": -2.92, "asymmetry": 0.68}, "Pb2": {"Vzz_1e21_V_per_m2": -10.1, "asymmetry": 0.21}, "Pb3": {"Vzz_1e21_V_per_m2": -8.5, "asymmetry": 0.59}, "Zr": {"Vzz_1e21_V_per_m2": -6.35, "asymmetry": 0.24, "isotope": "91Zr", "quadrupole_coupling_size_MHz": 27.0, "highest_NQR_line_MHz": 8.01}, "Ti1": {"Vzz_1e21_V_per_m2": -3.04, "asymmetry": 0.05, "Vzz_axis": "along b", "isotope": "49Ti", "quadrupole_coupling_size_MHz": 18.2, "highest_NQR_line_MHz": 3.89}, "Ti2": {"Vzz_1e21_V_per_m2": -3.59, "asymmetry": 0.02, "Vzz_axis": "along b", "isotope": "49Ti", "quadrupole_coupling_size_MHz": 21.4, "highest_NQR_line_MHz": 4.59}, "O1": {"Vzz_1e21_V_per_m2": 1.89, "asymmetry": 0.05, "isotope": "17O", "quadrupole_coupling_size_MHz": 1.17, "highest_NQR_line_MHz": 0.352}, "O2": {"Vzz_1e21_V_per_m2": 1.87, "asymmetry": 0.42, "isotope": "17O", "quadrupole_coupling_size_MHz": 1.16, "highest_NQR_line_MHz": 0.337}, "O3": {"Vzz_1e21_V_per_m2": 0.79, "asymmetry": 0.68, "isotope": "17O", "quadrupole_coupling_size_MHz": 0.49, "highest_NQR_line_MHz": 0.137}, "O4": {"Vzz_1e21_V_per_m2": 2.82, "asymmetry": 0.26, "isotope": "17O", "quadrupole_coupling_size_MHz": 1.75, "highest_NQR_line_MHz": 0.517}, "O5": {"Vzz_1e21_V_per_m2": 1.82, "asymmetry": 0.14, "isotope": "17O", "quadrupole_coupling_size_MHz": 1.12, "highest_NQR_line_MHz": 0.336}, "O6": {"Vzz_1e21_V_per_m2": -2.14, "asymmetry": 0.62, "isotope": "17O", "quadrupole_coupling_size_MHz": 1.32, "highest_NQR_line_MHz": 0.373}, "O7": {"Vzz_1e21_V_per_m2": -1.05, "asymmetry": 0.58, "isotope": "17O", "quadrupole_coupling_size_MHz": 0.649, "highest_NQR_line_MHz": 0.184}, "O8": {"Vzz_1e21_V_per_m2": 0.94, "asymmetry": 0.53, "isotope": "17O", "quadrupole_coupling_size_MHz": 0.583, "highest_NQR_line_MHz": 0.167}, "O9": {"Vzz_1e21_V_per_m2": -1.48, "asymmetry": 0.95, "isotope": "17O", "quadrupole_coupling_size_MHz": 0.915, "highest_NQR_line_MHz": 0.244}}}, "ground_state": {"method": "r²SCAN", "program": "dft", "energy_above_hull_meV_per_atom": 27, "magnetic_order": "none"}, "notes_on_the_results": {"notes": ["Where the asymmetry is near 1, Vzz's sign and axis say little."]}, "run_times": {"this_property": ["r²SCAN single point with electric field gradients (25 atoms, 112 k-points): 17 s on 16 vCPUs (AMD EPYC)."]}}